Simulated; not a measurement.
{"formula": "KLiSr2Cl6", "space_group": "R3", "property": "relaxed structure and formation energy", "method": {"name": "r²SCAN+rVV10", "program": "dft"}, "notes": ["A learned potential took the relaxation's first steps, and DFT finished it. No distortion of lower symmetry was looked for, except any that an order of spins or orbitals brings, so the crystal may be unstable against one.", "The hull is built from a list of measured and predicted phases of these elements, in the same method. Most of those were relaxed by a learned potential and then loosely by DFT, which in a few left the potential's cell as it was.", "A label such as Sr1 counts that element's sites, in the structure's order.", "The formation energy is relative to bcc K, bcc Li, fcc Sr (ferromagnetic in r²SCAN+rVV10, unlike the real metal; the moments lower that metal by about 8 meV per Sr atom) and Cl₂ molecules.", "Our list of phases has no other structure of this formula, so none was compared.", "The gap of a halide in r²SCAN+rVV10 is typically 25 to 35% too narrow, by our tests."], "structure": {"cell": {"a": 7.221, "c": 19.174}, "sites": [["K", "3a", 0, 0, 0], ["Li", "3a", 0, 0, 0.4855], ["Sr", "3a", 0, 0, 0.2864], ["Sr", "3a", 0, 0, 0.796], ["Cl", "9b", 0.0258, 0.3308, 0.555], ["Cl", "9b", 0.0185, 0.7288, 0.3955]], "relaxed_in": "r²SCAN+rVV10", "before_relaxation": {"source": "a calculated one from the Alexandria database", "space_group": "R3", "cell": {"a": 7.328, "c": 19.647}, "sites": [["K", "3a", 0, 0, 0], ["Li", "3a", 0, 0, 0.482], ["Sr", "3a", 0, 0, 0.2854], ["Sr", "3a", 0, 0, 0.7956], ["Cl", "9b", 0.0214, 0.335, 0.5519], ["Cl", "9b", 0.0257, 0.7334, 0.3932]]}}, "values": {"formation_energy_eV_per_atom": -2.564, "energy_above_hull_meV_per_atom": 89, "cohesive_energy_eV_per_atom": 3.99, "band_gap_eV": 6.02, "gap_is_direct": true, "least_direct_gap_eV": 6.02, "density_g_per_cm3": 2.5, "volume_Å3_per_atom": 28.87, "magnetic_order": "none", "dimensions_of_bonding": 3, "is_polar": true, "nearest_neighbours_Å": {"Li–Cl": 2.66, "Sr–Cl": 2.84, "K–Cl": 2.96}, "neighbours": {"K": "6 Cl (3 at 2.96 and 3 at 3.16 Å) [KCl₆ octahedron, angles 79 to 105°]", "Li": "6 Cl at 2.66 Å [LiCl₆ octahedron, angles 83 to 97°]", "Sr1": "6 Cl (3 at 2.88 and 3 at 2.91 Å) [SrCl₆ octahedron, angles 74 to 103°]", "Sr2": "6 Cl (3 at 2.84 and 3 at 2.93 Å) [SrCl₆ octahedron, angles 78 to 101°]", "Cl1": "1 Li at 2.66 Å, 2 Sr at 2.88 and 2.93 Å and 1 K at 3.16 Å", "Cl2": "1 Li at 2.66 Å, 2 Sr at 2.84 and 2.91 Å and 1 K at 2.96 Å"}, "shortest_distances_of_other_pairs_Å": {"Li–Sr": 3.82, "K–Sr": 3.91}, "lowest_mixture_of_other_formulas": [{"formula": "KSr2Cl5", "space_group": "P2_1/c", "share_of_atoms": 0.8, "formation_energy_eV_per_atom": -2.785, "structure_is_from": "the Materials Project"}, {"formula": "LiCl", "space_group": "Fm-3m", "share_of_atoms": 0.2, "formation_energy_eV_per_atom": -2.126, "structure_is_from": "the Materials Project"}], "energy_above_that_mixture_meV_per_atom": 89}, "notes_on_the_results": {"notes": ["Through its 6 Cl, Li shares a face with 1 Sr, edges with 3 Sr, and corners with 3 Sr. Through its 6 Cl, Sr1 shares a face with 1 Li, and corners with 3 Li and 6 Sr (Sr–Cl–Sr 125 to 138°). Through its 6 Cl, Sr2 shares edges with 3 Li, and corners with 6 Sr (Sr–Cl–Sr 125 to 138°). That count leaves out K.", "No moments survive from a start with parallel spins.", "The band gap is direct, at Γ."], "on_the_method": {"known_error": "On compounds with a large volume per atom in our tests, it missed measured formation enthalpies by 0.06 eV per atom and volumes by 1.7% on average. Its competing phases and elements may have used any of our builds. Put on one zero, their energies agreed within 0.13 meV per atom in nine of ten, but about one magnetic run in fifty ended in another state."}}, "run_times": {"relaxation_and_ground_state": ["The learned potential PET-MAD, first guess at the structure, which DFT may not use (10 atoms): 17 s on 4 vCPUs (Intel Xeon).", "r²SCAN+rVV10 single point, 2 runs (10 atoms): 10 s (50 k-points, spin-polarised) and 15 s (5×5×5 k-mesh) on 4 vCPUs (Intel Xeon).", "r²SCAN+rVV10 relaxation (10 atoms, 50 k-points, 5 steps): 6 s on 16 vCPUs (Intel Xeon).", "r²SCAN+rVV10 single point with band energies, 2 runs (10 atoms, 50 k-points): 7 s (bands at 3 k-points) and 12 s (bands at 40 k-points) on 4 vCPUs (Intel Xeon).", "Together these used 5.7 vCPU-minutes."]}}